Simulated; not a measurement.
{"material": "amorphous SiO₂/largely crystalline HfO₂ with an oxide layer of 75% B and 25% Tm", "family": "dipole layers between amorphous silica and largely crystalline hafnia", "design": {"dopant": "Tm", "codopant": "B", "share": 75}, "added_cations_1e14_per_cm2": {"B": 5.44, "Tm": 1.81}, "method": "Learned potentials made this structure. NEP89 quenched the two films, and PET-MAD relaxed them, and then, with every mass set to 25 u, melted the middle of the stack at 5000 K, held it at 3200 K for 4.5 ps, cooled it to 1400 K in 9 ps and then to 100 K, and relaxed it. r²SCAN in our DFT code at 500 eV (PAW, Γ point, dipole correction) then relaxed it for up to 12 steps, towards 0.12 eV/Å. Atoms tagged 0 stayed where the potentials put them, and those tagged 2 moved as one body. The undoped stacks' and crystalline oxides' values were calculated beforehand in our DFT code, with the same PAW files. A threshold shift is the vacuum step of a blank, which is the same stack with a layer of HfO₂, less this stack's. The learned potential is poor for open 4f shells, so it melted Lu in place of Tm, and only the DFT relaxation tells the two apart. There Tm is trivalent, with its 4f electrons held in the core, so their levels are left out of the gap.", "check_against_measurements": "This method missed its check: for six elements, differences between mean shifts were 0.32 V off, where 0.25 was allowed and predicting no change gives 0.44. That supports a large change's direction, and not its size. The other quantities are unchecked. No measured shift was compared for B. No measured shift was compared for Tm.", "limits": "There is no silicon channel, gate metal or fixed charge, and the layer was put at the interface by hand. The potentials have no explicit long-range electrostatics. PET-MAD's energies favour large dipoles more than r²SCAN's do, so it probably exaggerates differences between layers. The slab's free faces can set its gap. The melt's height is fixed by an assumed volume for each oxide, which the added thickness mostly repeats.", "note": "This is one small glass. Its step scatters from glass to glass by 0.6 to 1.2 V, depending on the layer, so only the mean of many is a prediction. A state's shares are as our DFT code divides it among the atoms, and another division would give other shares.", "caution": "Some of these results are doubtful; see the notes after them.", "zero_of_the_shifts": "The blank only adds HfO₂ to HfO₂, which should shift nothing, yet its vacuum step lies 0.26 ± 0.05 V from that of the stack with no layer, for an unknown cause. So the zero of these shifts is unsure by about that much, and those from the blank were mostly more negative than the measured ones. This layer's mean shift is negative from the blank and positive from the stack with no layer, so the calculation doesn't show which way it moves a threshold.", "threshold_shift_of_all_cells_V": {"mean": -0.228, "standard_error": 0.086, "cells": 127, "mean_from_the_stack_with_no_layer": 0.036}, "r2SCAN": {"vacuum_step_hafnia_less_silica_eV": -1.619, "slab_gap_eV": 3.976, "highest_filled_state_shares": {"O": 0.95, "Si": 0.01, "Hf": 0.03, "B": 0.02, "Tm": 0.0}, "lowest_empty_state_shares": {"O": 0.39, "Si": 0.0, "Hf": 0.61, "B": 0.0, "Tm": 0.0}, "threshold_shift_V": -0.003, "largest_force_left_eV_per_angstrom": 0.083, "dopants": {"B": {"effective_coordination_number": 2.95, "oxygen_bond_angstrom": 1.371, "share_of_its_oxygens_on_Si": 0.27, "share_of_its_oxygens_on_Hf": 0.47}, "Tm": {"effective_coordination_number": 4.73, "oxygen_bond_angstrom": 2.176, "share_of_its_oxygens_on_Si": 0.36, "share_of_its_oxygens_on_Hf": 0.45}}, "Si_O_Si_bridges": 45, "oxygens_on_one_Si": 6, "O_O_bonds": 0}, "structure_from_the_learned_potentials": {"cell_angstrom": [10.5, 10.5, 29.0], "elements": "O Si O Si O O O Si Si Si Si O O O O O O O Si O O O O O O O O Si Si O O O Si Si Si Si O O O O O Si O Si Si O O Si O O O Si Si Si O O Si O O O O O O O O O O Si Si O O Si O O O O Hf O Hf O Hf O O O O O O O Hf O O O O Hf O Hf Hf Hf Hf Hf O O O O O O O O Hf Hf O O O O O O O O Hf Hf O O Hf O Hf O O Hf O Hf O Hf O O Hf O Hf O Hf Hf O Hf O O O B Tm B O O O O O O B B Tm B O O B O O O", "tags": "11100011011101111000110011011101001011001111000111100000000100000100000112211211111112122112122122112222121111211122211212222222211211212212112211111111111111111111", "positions_angstrom": [[0.208, 1.56, 15.417], [3.527, 1.567, 12.444], [6.233, 2.829, 9.5], [8.991, 2.382, 6.502], [5.299, 9.043, 7.401], [9.316, 6.219, 5.416], [2.176, 0.749, 12.923], [8.73, 0.969, 11.701], [4.609, 7.704, 7.984], [2.021, 5.464, 11.351], [5.932, 4.276, 10.182], [1.654, 0.001, 10.434], [9.418, 9.768, 7.764], [10.308, 1.213, 11.951], [7.025, 5.401, 9.814], [2.432, 6.948, 10.832], [4.49, 4.915, 9.744], [3.86, 3.095, 8.289], [1.38, 1.75, 6.861], [6.755, 5.609, 5.408], [3.005, 5.24, 12.682], [4.633, 7.728, 9.572], [10.026, 8.776, 5.415], [5.055, 3.831, 6.15], [4.751, 6.745, 12.043], [6.944, 3.847, 14.273], [8.08, 2.36, 7.856], [3.898, 7.654, 10.99], [9.557, 5.654, 11.637], [9.224, 7.196, 12.031], [10.437, 7.407, 7.614], [8.55, 4.664, 12.441], [5.292, 5.45, 6.082], [2.692, 6.386, 6.433], [2.685, 0.945, 9.616], [8.342, 5.941, 9.042], [3.828, 9.141, 11.572], [9.558, 5.514, 10.013], [0.071, 2.704, 6.774], [8.96, 0.892, 5.798], [2.055, 4.47, 10.051], [1.055, 0.162, 11.941], [0.583, 5.332, 12.049], [9.646, 8.702, 11.636], [9.948, 10.167, 6.265], [8.339, 5.241, 7.601], [8.464, 3.611, 5.583], [7.309, 1.699, 9.073], [8.492, 9.846, 11.884], [0.47, 9.221, 12.43], [3.702, 2.787, 13.442], [4.161, 2.634, 6.767], [5.199, 0.071, 7.916], [8.218, 5.172, 5.982], [0.951, 0.298, 6.263], [2.693, 2.35, 6.096], [10.4, 7.28, 5.983], [2.547, 5.174, 7.526], [3.906, 0.121, 8.894], [10.148, 8.692, 10.078], [8.208, 7.57, 8.883], [5.4, 6.366, 7.449], [3.919, 6.022, 5.399], [6.625, 0.3, 8.624], [1.715, 1.569, 8.424], [3.305, 1.904, 10.819], [4.995, 1.237, 6.79], [9.597, 8.398, 8.613], [3.162, 4.442, 8.854], [3.12, 7.67, 7.327], [1.366, 6.71, 5.581], [7.318, 3.537, 12.768], [5.298, 4.251, 17.904], [1.85, 9.701, 23.597], [1.851, 6.204, 23.601], [7.815, 4.354, 17.88], [4.115, 4.25, 19.502], [1.848, 2.701, 23.597], [5.796, 7.908, 14.966], [0.199, 1.149, 17.766], [4.178, 0.785, 19.483], [0.107, 9.725, 19.95], [5.48, 2.7, 19.969], [5.166, 6.061, 19.882], [6.37, 9.426, 16.064], [4.255, 4.454, 21.588], [8.577, 8.672, 17.47], [9.504, 4.459, 21.586], [3.0, 7.952, 23.173], [10.237, 9.876, 16.199], [0.196, 7.946, 17.62], [9.508, 7.951, 21.588], [2.444, 4.621, 18.53], [2.997, 0.952, 23.17], [6.776, 0.954, 21.784], [1.292, 6.208, 17.911], [0.414, 9.702, 22.068], [5.665, 6.203, 22.072], [4.197, 8.123, 19.458], [6.495, 5.995, 18.164], [9.501, 0.958, 21.585], [1.53, 4.454, 21.783], [9.541, 9.706, 23.536], [9.539, 2.706, 23.537], [8.141, 6.376, 19.367], [9.543, 6.203, 23.543], [2.112, 2.715, 16.313], [0.203, 6.267, 19.808], [9.403, 8.111, 19.465], [9.217, 4.525, 19.416], [6.78, 4.455, 21.782], [2.966, 2.402, 19.401], [0.033, 4.4, 17.901], [0.901, 3.758, 14.621], [4.251, 0.953, 21.587], [7.102, 6.203, 23.6], [4.292, 9.704, 23.545], [3.09, 9.753, 19.075], [6.773, 2.641, 18.338], [8.246, 0.954, 23.169], [2.917, 7.108, 18.391], [4.292, 6.201, 23.541], [8.251, 7.952, 23.172], [1.535, 7.953, 21.781], [2.997, 4.451, 23.171], [7.098, 2.705, 23.598], [6.782, 7.952, 21.783], [5.661, 2.704, 22.071], [7.101, 9.702, 23.598], [9.326, 0.874, 19.468], [1.706, 5.576, 15.92], [5.663, 9.702, 22.072], [5.788, 7.967, 18.245], [8.109, 9.704, 19.651], [0.412, 2.704, 22.068], [8.186, 2.704, 19.774], [8.249, 4.454, 23.171], [1.526, 0.953, 21.781], [1.366, 2.876, 18.298], [0.414, 6.204, 22.072], [5.509, 9.779, 19.984], [6.762, 9.829, 17.919], [4.257, 7.959, 21.59], [4.288, 2.703, 23.54], [0.185, 2.683, 19.932], [1.051, 2.627, 15.441], [7.901, 5.621, 14.806], [0.037, 0.674, 16.467], [4.543, 8.936, 13.82], [4.742, 0.506, 12.64], [7.852, 2.008, 12.577], [6.089, 3.948, 11.768], [8.403, 1.349, 10.176], [4.491, 5.982, 14.322], [0.601, 5.035, 15.271], [9.836, 8.84, 17.002], [3.235, 4.215, 14.789], [4.147, 6.024, 13.019], [7.243, 7.363, 13.92], [6.516, 6.362, 16.25], [4.395, 9.676, 12.726], [5.441, 1.017, 17.932], [7.993, 1.061, 17.846], [9.926, 5.6, 15.235]]}, "structure_after_r2SCAN": {"cell_angstrom": [10.5, 10.5, 29.0], "elements": "O Si O Si O O O Si Si Si Si O O O O O O O Si O O O O O O O O Si Si O O O Si Si Si Si O O O O O Si O Si Si O O Si O O O Si Si Si O O Si O O O O O O O O O O Si Si O O Si O O O O Hf O Hf O Hf O O O O O O O Hf O O O O Hf O Hf Hf Hf Hf Hf O O O O O O O O Hf Hf O O O O O O O O Hf Hf O O Hf O Hf O O Hf O Hf O Hf O O Hf O Hf O Hf Hf O Hf O O O B Tm B O O O O O O B B Tm B O O B O O O", "tags": "11100011011101111000110011011101001011001111000111100000000100000100000112211211111112122112122122112222121111211122211212222222211211212212112211111111111111111111", "positions_angstrom": [[0.467, 1.481, 15.375], [3.582, 1.558, 12.388], [6.239, 2.82, 9.502], [8.991, 2.382, 6.502], [5.299, 9.043, 7.401], [9.316, 6.219, 5.416], [2.236, 0.756, 12.9], [8.767, 0.97, 11.691], [4.609, 7.704, 7.984], [2.067, 5.454, 11.37], [5.942, 4.271, 10.175], [1.674, 0.002, 10.428], [9.418, 9.768, 7.764], [10.346, 1.224, 11.938], [7.03, 5.398, 9.809], [2.446, 6.948, 10.852], [4.498, 4.908, 9.742], [3.86, 3.095, 8.289], [1.38, 1.75, 6.861], [6.755, 5.609, 5.408], [3.074, 5.254, 12.691], [4.628, 7.742, 9.568], [10.026, 8.776, 5.415], [5.055, 3.831, 6.15], [4.802, 6.755, 11.996], [6.988, 3.854, 14.264], [8.08, 2.36, 7.856], [3.906, 7.668, 10.987], [9.61, 5.65, 11.618], [9.315, 7.189, 12.029], [10.437, 7.407, 7.614], [8.588, 4.675, 12.438], [5.292, 5.45, 6.082], [2.692, 6.386, 6.433], [2.691, 0.948, 9.602], [8.342, 5.941, 9.042], [3.823, 9.135, 11.605], [9.574, 5.511, 9.998], [0.071, 2.704, 6.774], [8.96, 0.892, 5.798], [2.074, 4.466, 10.066], [1.094, 0.173, 11.937], [0.623, 5.301, 12.051], [9.694, 8.707, 11.635], [9.948, 10.167, 6.265], [8.339, 5.241, 7.601], [8.464, 3.611, 5.583], [7.318, 1.693, 9.074], [8.537, 9.848, 11.881], [0.514, 9.232, 12.429], [3.796, 2.784, 13.366], [4.161, 2.634, 6.767], [5.199, 0.071, 7.916], [8.218, 5.172, 5.982], [0.951, 0.298, 6.263], [2.693, 2.35, 6.096], [10.4, 7.28, 5.983], [2.547, 5.174, 7.526], [3.906, 0.121, 8.894], [10.17, 8.69, 10.07], [8.208, 7.57, 8.883], [5.4, 6.366, 7.449], [3.919, 6.022, 5.399], [6.625, 0.3, 8.624], [1.715, 1.569, 8.424], [3.326, 1.914, 10.784], [4.995, 1.237, 6.79], [9.597, 8.398, 8.613], [3.162, 4.442, 8.854], [3.12, 7.67, 7.327], [1.366, 6.71, 5.581], [7.345, 3.533, 12.755], [5.578, 4.14, 17.827], [2.149, 9.586, 23.531], [2.15, 6.088, 23.536], [8.105, 4.259, 17.809], [4.424, 4.129, 19.439], [2.147, 2.586, 23.532], [5.952, 7.851, 14.91], [0.505, 1.049, 17.713], [4.485, 0.664, 19.414], [0.411, 9.612, 19.88], [5.794, 2.588, 19.904], [5.475, 5.941, 19.815], [6.598, 9.334, 16.02], [4.554, 4.339, 21.522], [8.882, 8.6, 17.391], [9.803, 4.344, 21.521], [3.3, 7.837, 23.107], [10.578, 9.775, 16.148], [0.487, 7.829, 17.562], [9.807, 7.836, 21.522], [2.701, 4.542, 18.584], [3.296, 0.837, 23.104], [7.074, 0.839, 21.719], [1.608, 6.122, 17.87], [0.714, 9.586, 22.002], [5.964, 6.088, 22.006], [4.505, 8.008, 19.384], [6.777, 5.89, 18.084], [9.8, 0.843, 21.519], [1.829, 4.339, 21.717], [9.84, 9.59, 23.47], [9.838, 2.591, 23.472], [8.444, 6.279, 19.278], [9.842, 6.088, 23.478], [2.364, 2.66, 16.248], [0.508, 6.164, 19.751], [9.692, 8.01, 19.397], [9.511, 4.433, 19.342], [7.078, 4.34, 21.716], [3.294, 2.284, 19.269], [0.322, 4.301, 17.834], [1.075, 3.7, 14.603], [4.55, 0.838, 21.522], [7.401, 6.088, 23.535], [4.591, 9.589, 23.48], [3.397, 9.631, 19.025], [7.085, 2.53, 18.263], [8.545, 0.839, 23.104], [3.282, 6.999, 18.233], [4.591, 6.086, 23.475], [8.55, 7.837, 23.106], [1.834, 7.838, 21.716], [3.296, 4.336, 23.106], [7.398, 2.59, 23.533], [7.081, 7.837, 21.718], [5.96, 2.589, 22.006], [7.4, 9.587, 23.532], [9.633, 0.762, 19.402], [1.937, 5.498, 15.882], [5.962, 9.587, 22.007], [6.108, 7.863, 18.205], [8.414, 9.595, 19.598], [0.711, 2.589, 22.003], [8.489, 2.605, 19.698], [8.548, 4.339, 23.105], [1.825, 0.838, 21.715], [1.661, 2.787, 18.244], [0.713, 6.089, 22.006], [5.812, 9.665, 19.922], [7.056, 9.731, 17.841], [4.556, 7.844, 21.525], [4.588, 2.588, 23.474], [0.494, 2.57, 19.871], [1.285, 2.568, 15.391], [8.115, 5.592, 14.704], [0.342, 0.58, 16.415], [4.744, 8.954, 13.783], [4.81, 0.514, 12.575], [7.894, 2.015, 12.57], [6.119, 3.951, 11.763], [8.421, 1.345, 10.17], [4.626, 6.004, 14.275], [0.813, 4.982, 15.236], [10.151, 8.742, 16.936], [3.478, 4.182, 14.781], [4.224, 6.042, 12.985], [7.402, 7.35, 13.863], [6.724, 6.292, 16.18], [4.492, 9.679, 12.7], [5.75, 0.912, 17.873], [8.306, 0.952, 17.786], [10.155, 5.585, 15.179]]}, "notes_on_the_results": {"known_limit": "Where our DFT code holds a lanthanide's 4f shell in the core, it uses pslibrary's PAW files with an added f projector. That projector was set by agreement with VASP, so a repeat in VASP isn't wholly independent. "}, "run_times": ["melt and quench of 2 cells with the learned potential PET-MAD, 64 runs (164 atoms): 2,099 to 4,952 s each on 4 vCPUs (AMD EPYC, Intel Xeon).", "r²SCAN relaxation in our DFT code, 128 runs (164 atoms): 104 to 811 s each on 16 vCPUs (AMD EPYC, Intel Xeon).", "HSE06 single point in our DFT code, 4 runs (164 atoms): 453 to 1,046 s each on 16 vCPUs (AMD EPYC, Intel Xeon)."]}